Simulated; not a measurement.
{"material": "amorphous Si₆₇C₃₃ at 2.352 g/cm³", "nominal_atomic_percent": {"C": 33.0, "Si": 67.0}, "how_its_cells_were_made": "Learned potentials (NEPs) cooled 6 melts of about 100 atoms (starting temperature 3100 to 3300 K) at 7.1 to 110 K/ps, at the stated density. Of several coolings of each, the amorphous one of lowest energy was annealed by the learned potential PET-MAD. The amorphous ones were 6 from the NEP fitted to PBEsol. VASP, in r²SCAN+rVV10 without spin, then relaxed each glass's atoms at 0 K. Springs hindered gas molecules from forming while it was hot. The density is an input. So fast a quench leaves far more dangling bonds than a real film has, and the composition may really crystallise or unmix.", "cell": "Number 2 of 6. One cell's values scatter about the glass's.", "atoms_in_the_cell": {"C": 33, "Si": 67}, "structure": {"method": "A learned potential's quench, last relaxed in r²SCAN+rVV10 by our DFT code.", "cubic_cell_side_angstrom": 11.716, "positions_angstrom": {"C": [[7.16, 4.27, 2.63], [2.78, 4.77, 5.31], [4.77, 1.95, 1.61], [2.15, 7.58, 0.42], [1.26, 0.05, 10.37], [6.39, 11.15, 0.42], [7.45, 1.23, 2.73], [4.46, 2.1, 4.53], [11.65, 9.58, 7.8], [2.07, 9.52, 2.84], [5.78, 9.47, 9.75], [11.42, 5.03, 5.55], [7.18, 2.24, 11.4], [1.06, 6.57, 3.37], [11.04, 7.9, 10.64], [8.92, 9.56, 9.25], [9.51, 2.79, 4.33], [2.94, 9.9, 8.39], [11.09, 8.24, 1.99], [0.43, 3.48, 3.17], [11.36, 4.89, 10.05], [5.02, 9.62, 6.78], [1.5, 7.69, 5.97], [4.85, 8.35, 0.99], [3.94, 7.67, 4.67], [2.47, 3.71, 0.72], [9.76, 3.07, 1.29], [9.69, 5.66, 3.12], [8.58, 5.55, 11.69], [11.64, 5.49, 0.88], [3.32, 10.42, 11.57], [1.71, 7.1, 8.87], [10.47, 6.85, 7.81]], "Si": [[6.47, 7.98, 2.04], [0.28, 9.88, 2.19], [1.55, 2.55, 1.96], [11.31, 2.14, 0.52], [1.09, 0.53, 5.29], [10.7, 11.44, 3.39], [3.58, 1.39, 2.97], [0.29, 3.97, 7.08], [10.84, 7.14, 3.53], [4.14, 11.18, 7.52], [1.26, 7.99, 10.5], [9.42, 0.59, 7.02], [2.54, 3.56, 6.77], [11.36, 10.95, 6.66], [3.1, 6.55, 6.02], [9.72, 4.64, 4.76], [6.34, 1.29, 4.4], [6.78, 9.28, 6.13], [11.21, 1.99, 4.01], [5.1, 9.89, 11.48], [8.49, 2.77, 2.71], [10.51, 6.1, 11.24], [5.6, 3.78, 1.6], [2.61, 0.41, 11.43], [2.72, 10.97, 3.88], [7.36, 0.42, 10.72], [4.3, 9.52, 5.07], [3.57, 6.61, 8.44], [3.93, 6.77, 0.45], [1.11, 4.89, 4.28], [6.13, 11.2, 8.93], [3.02, 9.1, 1.2], [2.09, 7.95, 4.12], [3.73, 2.42, 0.1], [2.07, 10.15, 10.06], [1.56, 8.68, 7.62], [0.81, 6.92, 1.57], [3.41, 1.49, 6.08], [8.08, 10.49, 7.82], [8.08, 5.84, 1.89], [5.66, 3.42, 10.97], [8.89, 5.68, 8.2], [10.75, 2.1, 8.28], [0.26, 5.83, 8.57], [8.32, 11.21, 2.88], [6.35, 1.12, 1.23], [3.59, 4.86, 1.89], [4.17, 4.07, 4.24], [11.34, 6.91, 6.0], [7.55, 6.38, 10.23], [5.16, 5.67, 10.19], [7.91, 4.57, 6.24], [7.66, 9.81, 0.98], [9.51, 10.88, 10.56], [8.26, 2.21, 5.66], [4.51, 8.81, 8.43], [10.78, 4.46, 2.12], [0.72, 4.16, 11.55], [10.46, 8.51, 8.81], [8.7, 3.54, 11.49], [6.38, 5.01, 4.36], [10.73, 9.18, 0.31], [7.51, 8.75, 10.29], [11.33, 0.77, 10.23], [5.82, 7.39, 4.27], [6.45, 10.62, 4.3], [9.87, 3.86, 9.45]]}}, "density": {"method": "It's an input.", "g_per_cm3": 2.35}, "pressure": {"method": "The static pressure at that density, in r²SCAN+rVV10 by our DFT code.", "known_error": "It was within 1.5 GPa of VASP's in 19 films. It depends on the quench, and isn't a prediction of a deposited film's stress.", "gpa": -7.7}, "thermal_conductivity": {"method": "Calculated by the harmonic theory of Allen and Feldman, in r²SCAN+rVV10 without spin, by our plane-wave PAW DFT code. That relaxed the cell's atoms again at its volume, to 0.003 eV/Å, and found its force constants by perturbation theory, at 500 eV and the k-point (¼, ¼, ¼). They were interpolated to 4×4×4 wavevectors. The long-ranged forces of the Born charges are left out in this cell, where the filled and empty levels at that k-point, which may be a defect's, lie within 0.5 eV, and the levels there are smeared by 0.05 eV. A mode's diffusivity sums its couplings to the others by the heat flux, and we gave that sum's delta function a Gaussian's standard deviation of 1.3 meV, which is four spacings of the lower half of the modes. The modes have Bose–Einstein statistics, and the structure is frozen at every temperature. Anharmonicity, the long free paths of sound waves, any electrons' heat and a film's interfaces are left out.", "known_error": "It failed its check, and can read far too low. For 17 films of silicon nitride, silicon and carbon at room temperature, it gave a median 0.7 of the measured value, and 0.4 to 1.0 for eight in ten. It told them apart no better than one constant does. Hydrogenated silicon came out at a third of the measured value, and a bulk diamond-like carbon at under a tenth. Three carbon films read 0.8 to 1.5 at room temperature, and 0.4 to 0.9 at 100 K.", "cautions": ["Some of these results are doubtful; see the notes after them."], "at_300_k_w_per_m_k": 0.84, "along_x_y_and_z_at_300_k_w_per_m_k": [0.904, 0.828, 0.787], "by_temperature_w_per_m_k": {"100 K": 0.426, "150 K": 0.611, "200 K": 0.724, "250 K": 0.794, "300 K": 0.84, "400 K": 0.891, "500 K": 0.918, "600 K": 0.933}, "notes_on_the_results": {"cautions": ["In this cell, halving or doubling the Gaussian changes the value at 100 K by 19%."]}}, "notes_on_the_results": {"remarks": ["The cells that count have small voids, as 2% of their volume lies over 2.5 Å from any atom."]}, "run_times": ["r²SCAN+rVV10 relaxation, perturbation theory and Allen–Feldman sums in our DFT code (100 atoms): 606 s on 16 vCPUs (AMD EPYC)."]}